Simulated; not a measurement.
{"formula": "Ca2HfVO6", "space_group": "C2/m", "property": "effective masses", "method": {"name": "r²SCAN+U without spin–orbit coupling or phonons, as the bare bands' conductivity masses, averaged over each edge's carriers at 300 K", "program": "The DFT code and BoltzTraP2 26.3.1"}, "notes": ["A carrier's mass is the harmonic mean over directions.", "The distance to the next band is the least at one k-point, among the states within 0.1 eV of the edge.", "The masses are averaged over magnetic domains.", "The moments are held in their order, which a real crystal may have lost at 300 K. Another order, even of nearly the same energy, can halve or double a heavy mass.", "Values are capped at 50 mₑ. A heavier mass is only rough, and the interpolation's noise can make it far too light.", "These masses can depend strongly on the U, and with the same U two codes differed by a quarter in one of our tests. Real carriers in such a crystal may hop as small polarons, which are left out.", "The remaining notes are on the crystal's structure and ground state.", "r²SCAN+U can choose the wrong magnetic order, or give one to a crystal that really has none.", "A U can give moments to a compound with one d electron that really has none, as it does the metal SrVO₃, and VO₂, whose ions really pair."], "caution": "Some of these results are doubtful; see the notes after them.", "values": {"electron_mass_mₑ": 1.3, "electron_masses_by_direction_mₑ": {"at 3° from the normal to the bc plane": 0.87, "along b": 1.7, "at 3° from c": 1.7}, "electron_density_of_states_mass_mₑ": 2.6, "effective_density_of_conduction_states_at_300_K_per_cm3": 1.1e+20, "distance_to_the_next_conduction_band_of_its_spin_eV": 0.13, "hole_mass_mₑ": 10, "hole_masses_by_direction_mₑ": {"along b": 5.4, "along c": 9.8, "normal to the bc plane": "over 50"}, "hole_density_of_states_mass_mₑ": 19, "effective_density_of_valence_states_at_300_K_per_cm3": 2.1e+21, "distance_to_the_next_valence_band_of_its_spin_eV": 1.35}, "structure": {"cell": {"a": 9.426, "b": 5.572, "c": 5.546, "beta": 125.71}, "sites": [["Ca", "4i", 0.2487, 0, 0.7293], ["Hf", "2a", 0, 0, 0], ["V", "2d", 0, 0.5, 0.5], ["O", "4i", 0.2641, 0, 0.1687], ["O", "8j", 0.0533, 0.255, 0.3095]], "relaxed_in": "r²SCAN+U (U = 1 eV on V)", "starting_structure": "a calculated one from the Alexandria database"}, "ground_state": {"method": "r²SCAN+U", "program": "dft", "energy_above_hull_meV_per_atom": 40, "magnetic_order": "antiferromagnetic"}, "notes_on_the_results": {"notes": ["Holes: 5.40 mₑ along b, 9.78 along c and 130 normal to the bc plane, with a harmonic mean of 10.2. Their density-of-states mass, with all bands and valleys, is 19.0 mₑ. At the edge's own wavevector, the next band of its spin lies 1.76 eV lower. Among the states within 0.1 eV of the edge, that vertical distance falls to about 1.35 eV.", "The gap of these bands, 1.03 eV, is well under HSE06's, 2.62, but HSE06 can overstate the gaps of such compounds, so either may be the nearer.", "The magnetic cell is twice as large as the crystal's primitive cell. That folds the bands, so the next band can be the same one, brought from another wavevector."], "on_the_method": {"known_error": "We have no test on magnets or on bands as narrow as its holes', whose masses depend strongly on the functional and the U, and whose real carriers often hop as small polarons."}}, "run_times": {"this_property": ["r²SCAN+U single point with band energies, 6 runs (20 atoms, 192 k-points, spin-polarised): from 35 s (bands at 1 k-point) to 85 s (bands at 320 k-points) on 16 vCPUs (AMD EPYC), summing to 6.1 min.", "BoltzTraP2, band interpolation and Boltzmann transport (20 atoms, 6 bands, 644 irreducible k-points): 8 s on 4 vCPUs (Intel Xeon).", "Together these used 98 vCPU-minutes."]}}